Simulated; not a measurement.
{"formula": "C14H18N2O3S", "space_group": "P-1", "property": "spin–orbit splittings at the band edges", "method": {"name": "r²SCAN with spin–orbit coupling", "program": "dft", "known_error": "In our tests on 11 semiconductors with no atom heavier than tellurium, r²SCAN's split-off energies were typically 5% under the measured ones (in Carrier and Wei, arXiv:cond-mat/0403409), while its gaps are usually too narrow, and its spin splittings have had only one test against measurement (Sakano et al., arXiv:1205.3005)."}, "notes": ["The bands, and so the gap, were made self-consistent with spin–orbit coupling, with no atom moved.", "The crystal has an inversion, which with time reversal keeps every level twofold, so no band's spins are split.", "Coordinates of k are in the reciprocal axes of the conventional cell.", "The remaining notes are on the crystal's structure and ground state.", "In a crystal of molecules, the gap in r²SCAN+rVV10 was typically 35 to 45% narrower than by G₀W₀ in our tests."], "caution": "The crystal's structure or ground state is in some doubt; see the notes after the results.", "values": {"r²SCAN_gap_without_the_coupling_eV": 2.75, "r²SCAN_gap_with_the_coupling_eV": 2.75, "valence_top_at": "zone-boundary point k = (0.5, −0.5, 0)", "conduction_bottom_at": "Γ", "valence_spin_splitting_meV": 0, "valence_spin_splitting_coefficient_α_eV_Å": 0, "conduction_spin_splitting_meV": 0, "conduction_spin_splitting_coefficient_α_eV_Å": 0}, "structure": {"cell": {"a": 8.192, "b": 9.231, "c": 10.967, "alpha": 111.65, "beta": 106.3, "gamma": 98.25}, "sites": [["C", "2i", 0.018, 0.2539, 0.2134], ["C", "2i", 0.0192, 0.268, 0.8274], ["C", "2i", 0.123, 0.9013, 0.8401], ["C", "2i", 0.0928, 0.3489, 0.3724], ["C", "2i", 0.1684, 0.4086, 0.8696], ["C", "2i", 0.2132, 0.9471, 0.3634], ["C", "2i", 0.2294, 0.5068, 0.4163], ["C", "2i", 0.2501, 0.5189, 1.0112], ["C", "2i", 0.2299, 0.434, 0.7705], ["C", "2i", 0.2688, 0.0317, 0.5209], ["C", "2i", 0.3637, 0.1, 0.0661], ["C", "2i", 0.3869, 0.6537, 0.052], ["C", "2i", 0.3693, 0.5664, 0.8108], ["C", "2i", 0.4471, 0.6795, 0.9521], ["H", "2i", -0.0155, 0.3729, 0.4098], ["H", "2i", 0.0354, 0.6719, 0.8372], ["H", "2i", 0.124, 0.2227, 0.1746], ["H", "2i", 0.171, 0.5817, 0.369], ["H", "2i", 0.1741, 0.0247, 0.3128], ["H", "2i", 0.182, 0.9038, 0.036], ["H", "2i", 0.161, 0.0713, 0.5511], ["H", "2i", 0.1524, 0.275, 0.4204], ["H", "2i", 0.2036, 0.4981, 0.0882], ["H", "2i", 0.1687, 0.3481, 0.6608], ["H", "2i", 0.3174, 0.9032, 0.3301], ["H", "2i", 0.2828, 0.5791, 0.5301], ["H", "2i", 0.3395, 0.1286, 0.8914], ["H", "2i", 0.3403, 0.4822, 0.3827], ["H", "2i", 0.3089, 0.9531, 0.5706], ["H", "2i", 0.3806, 0.1384, 0.5615], ["H", "2i", 0.4484, 0.7414, 0.1615], ["H", "2i", 0.4188, 0.5827, 0.7342], ["O", "2i", 0.026, 0.7721, 0.0901], ["O", "2i", 0.0629, 0.8089, 0.3121], ["O", "2i", 0.1509, 0.9661, 0.7658], ["N", "2i", 0.2185, 0.9654, 0.9832], ["N", "2i", 0.4117, 0.1837, -0.0023], ["S", "2i", 0.4627, 0.1374, 0.2339]], "relaxed_in": "r²SCAN+rVV10", "starting_structure": "a measured one from the Crystallography Open Database"}, "ground_state": {"method": "r²SCAN+rVV10", "program": "dft", "energy_above_hull_meV_per_atom": 151, "magnetic_order": "none"}, "notes_on_the_results": {"notes": ["Without the coupling, neither edge is a threefold level that lies clear of the other bands, so no split-off energy is given.", "The remaining notes are on the crystal's structure and ground state.", "The crystal's relaxation moved far from the starting structure.", "Its cell's b ends 7% shorter than in the measured structure from which it began. The calculation leaves out thermal and zero-point expansion."]}, "run_times": {"this_property": ["r²SCAN single point, 2 runs (76 atoms): 10 s (18 k-points) and 43 s (72 k-points) on 16 vCPUs (Intel Xeon).", "r²SCAN single point with band energies, 2 runs (76 atoms, 18 k-points): 19 s (bands at 77 k-points) and 22 s (bands at 15 k-points) on 16 vCPUs.", "r²SCAN+SOC single point with band energies (76 atoms, 18 k-points, with a search for the band edges over many further k-points): 52 s on 16 vCPUs (Intel Xeon).", "Together these used 39 vCPU-minutes."]}}